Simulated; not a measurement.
{"formula": "La4Zr3O12", "space_group": "P1", "property": "point defect", "of": {"defect": "Ni on Zr's site", "site": ["Zr", "1a", 0.8445, 0.7008, 0.4631]}, "method": {"name": "HSE06 supercell at one k-point, with the atoms held where r²SCAN left them after a search in PBEsol, and corrected for its size", "program": "VASP 6.6.1, with our DFT code for the band gap and the permittivities, and pydefect 0.10.1 for the correction", "known_error": "Twelve levels of V to Ni in five semiconductors, none an oxide or halide, lay 0.2 eV too near the valence band on average and up to 0.75."}, "notes": ["Only the nearest neighbours are listed, so longer bonds may be left out.", "The remaining notes are on the crystal's structure and ground state.", "The gap in r²SCAN is typically 20 to 30% too narrow, by our tests."], "caution": "Some of these results are doubtful; see the notes after them.", "values": {"host_band_gap_eV": 5.47, "stable_charges": null, "transition_levels": [{"charges": "+3/+1", "above_valence_band_eV": null, "below_conduction_band_eV": null}, {"charges": "+1/-2", "above_valence_band_eV": null, "below_conduction_band_eV": null}, {"charges": "-2/-3", "above_valence_band_eV": 4.21, "below_conduction_band_eV": 1.27}, {"charges": "-3/-4", "above_valence_band_eV": 5.21, "below_conduction_band_eV": 0.26}]}, "structure": {"cell": {"a": 6.622, "b": 6.635, "c": 6.638, "alpha": 98.03, "beta": 98.81, "gamma": 100.44}, "sites": [["La", "1a", 0, 0, 0], ["La", "1a", 0.0981, 0.2662, 0.5671], ["La", "1a", 0.4024, 0.788, 0.7201], ["La", "1a", 0.5629, 0.0938, 0.2636], ["Zr", "1a", 0.3245, 0.5352, 0.1561], ["Zr", "1a", 0.7177, 0.4068, 0.8758], ["Zr", "1a", 0.8445, 0.7008, 0.4631], ["O", "1a", 0.023, 0.3791, 0.9584], ["O", "1a", 0.1016, 0.9446, 0.6737], ["O", "1a", 0.1052, 0.5824, 0.4159], ["O", "1a", 0.275, 0.2513, 0.2676], ["O", "1a", 0.2855, 0.81, 0.0546], ["O", "1a", 0.3974, 0.4544, 0.8392], ["O", "1a", 0.5244, 0.7588, 0.4076], ["O", "1a", 0.6384, 0.0971, 0.9184], ["O", "1a", 0.663, 0.4872, 0.1846], ["O", "1a", 0.7522, 0.3183, 0.5696], ["O", "1a", 0.7701, 0.6994, 0.7692], ["O", "1a", 0.8801, 0.9529, 0.3097]], "relaxed_in": "r²SCAN", "starting_structure": "a guess, made by putting other elements into another crystal's structure, and relaxing or resizing it with learned potentials"}, "ground_state": {"method": "r²SCAN", "program": "our DFT code", "energy_above_hull_meV_per_atom": 65, "magnetic_order": "none"}, "notes_on_the_results": {"notes": ["Charges from +4 to −4 were calculated, in a supercell of 57 atoms whose images lie 9.5 Å apart. There, at one mean-value k-point, away from Γ, VASP relaxed 56 defect structures with PBEsol, and then, with r²SCAN, the best at each charge that the defect held. A relaxation stops, often at its first step in the second functional, once it is predicted to gain under 4 meV more in the first or 8 meV in the second, and that gain is counted. One that runs out of steps may have up to 50 meV left. The size correction (after Kumagai and Oba) uses a static permittivity of 22 to 30 by axis. Of three sites it is on the one that is lowest at a charge of −2, by 0.28 and 0.59 eV in PBEsol. Its other charges were started only there, and on another site its levels may differ.", "VASP then ran HSE06 on nine of the defect's structures and on the perfect cell, with the atoms held. Those are the states that were stable in r²SCAN or might become so, with any other spin that lay lowest in PBEsol but that neither of the two could hold, and the hybrid hasn't tested any other charge. The valence-band top is the perfect cell's highest level, moved by r²SCAN's step from its k-point to the true top, and the gap of 5.5 eV is HSE06's by our DFT code.", "The study in r²SCAN has these doubts. The closed shell at a charge of 0 came out unstable beside a stable open one, from whose structure it wasn't started. So a lower form or spin of it may have been missed, and its energy and levels aren't settled. The hybrid ran only on its structures, so a level beside a charge of 0 isn't settled here either.", "At a charge of +2 it was run only without spin, between two states that have spin. So a lower state there may have been missed, and the level that skips it isn't settled.", "As the Fermi level rises through the gap, the defect's charge seems to go from +3 to +1, then −2, then −3, then −4. (+3/+1) isn't settled, and came out 1.22 eV above the valence-band top and 4.25 eV below the conduction-band bottom. It takes more than one electron at once (negative U), and there the charge +2 lies 0.78 eV higher. (+1/−2) isn't settled, and came out 1.61 eV above the valence-band top and 3.86 eV below the conduction-band bottom. It takes more than one electron at once (negative U), and there the charge 0 lies 1.10 eV higher and −1 lies 0.07 eV higher. (−2/−3) lies 4.21 eV above the valence-band top and 1.27 eV below the conduction-band bottom. (−3/−4) lies 5.21 eV above the valence-band top and 0.26 eV below the conduction-band bottom.", "Counting from the valence-band top, the study from r²SCAN's energies, in the same gap, has (+4/+3) at 0.52 eV; (+3/+1) at 1.11 eV; (+1/−1) at 1.52 eV; (−1/−2) at 2.10 eV; (−2/−3) at 3.96 eV; (−3/−4) at 4.80 eV. Not all of that study's levels are settled.", "At a charge of −2, with two unpaired electrons and 89% of the atoms' spin on one Ni, it has 4 O at 1.94 to 2.15 Å, where Zr had 6 O at 2.07 to 2.26 Å (of which 2 O are now 3.10 to 3.17 Å away), and lies 0.6 Å off the site. At a charge of −3, with one unpaired electron and 90% of the atoms' spin on one Ni, it has 3 O at 1.87 to 1.98 Å, where Zr had 6 O at 2.07 to 2.26 Å (of which 3 O are now 2.87 to 3.73 Å away), and lies 1.2 Å off the site, and 2 O atoms have moved 0.5 to 0.7 Å away from the defect's site. At a charge of −4, it has 2 O at 1.82 Å, where Zr had 6 O at 2.07 to 2.26 Å (of which 4 O are now 2.76 to 3.89 Å away), and lies 1.5 Å off the site, and one O atom has moved 0.8 Å away from the defect's site. At a charge of +1, with one unpaired electron and 80% of the atoms' spin on one Ni, it has 5 O at 1.87 to 2.04 Å, where Zr had 6 O at 2.07 to 2.26 Å (of which 2 O are now 2.90 to 3.30 Å away), and lies 0.9 Å off the site, and one O atom has moved 1.1 Å towards the defect's site, and two O have formed a bond of 1.49 Å. At a charge of +3, with one unpaired electron and 85% of the atoms' spin on one Ni, it has 5 O at 1.86 to 2.08 Å, where Zr had 6 O at 2.07 to 2.26 Å (of which 2 O are now 2.94 to 3.02 Å away), and lies 1.1 Å off the site, and one O atom has moved 1.9 Å off its site, and two O have formed a bond of 1.44 Å.", "At a charge of +3, HSE06 leaves a force of 1.2 eV/Å, net of any in the perfect cell, on an atom, so that state might gain up to some tenths of an eV by relaxing.", "Where Ni has a partly filled d or f shell, its levels are less sure, since its structures and spins come from semilocal functionals, and a hybrid too can misplace such a shell. Much of the conduction-band bottom lies on La, whose 4f levels r²SCAN misplaces, so the defect's levels are less sure than usual. That near the conduction-band bottom, and at so high a charge, (−3/−4) may not lie in the gap at all, given the error of the correction for the cell's size.", "In the study in r²SCAN, the last electron at a charge of −4 is bound hardly more deeply, if at all, than one that traps itself in the perfect crystal, which gains 0.66 eV with its self-interaction avoided. So it may belong or pass to the host, and that charge may not be stable. HSE06 often makes so wide a gap too narrow, by a few tenths of an eV or, in the widest, by over 2 eV, so levels may lie further from one edge or both than is given, and one just inside the true gap may be missed.", "The remaining notes are on the crystal's structure and ground state.", "Another structure of this formula, one built by analogy with a form of Y₄Zr₃O₁₂, in space group P-1, lies 24 meV per atom below the crystal."]}, "run_times": {"this_property": ["Our DFT code, r²SCAN single point (19 atoms, 36 k-points): 22 s on 4 vCPUs (AMD EPYC).", "Our DFT code, HSE06 single point with band energies (19 atoms, 3×3×3 k-mesh, bands at 6 k-points): 2.9 min on 16 vCPUs (AMD EPYC).", "Our DFT code, r²SCAN single point with band energies (19 atoms, 75 k-points, bands at 4 k-points): 12 s on 16 vCPUs (AMD EPYC).", "Our DFT code, r²SCAN DFPT Γ-point phonons, permittivity and Born charges with their ground state (19 atoms, 36 k-points, further k-points of its own for the field's response): 81 s on 16 vCPUs (AMD EPYC).", "pydefect, finite-size charge corrections, 72 runs: 2 to 4 s each on 4 vCPUs, summing to 2.8 min.", "Its runs, timed or not, include those on the perfect crystal, and the semilocal search for the defect's structures."]}}